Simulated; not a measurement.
{"formula": "LiGaO2", "space_group": "Pna2_1", "property": "Seebeck coefficient against doping and temperature", "of": {"carriers": "electrons"}, "method": {"name": "Boltzmann equation at a constant relaxation time, on r²SCAN's bands with spin–orbit coupling", "program": "Our DFT code and BoltzTraP2 26.3.1", "known_error": "In our only tests with gaps over 1 eV in r²SCAN, on three oxides and TiCoSb, whose gaps reach 2.2 eV, it fell short of all 14 measured coefficients, typically by a third."}, "notes": ["BoltzTraP2 interpolated the bands from 118 k-points that symmetry leaves distinct, and misses further points near the edges by about 1 meV.", "Each mass is that of one parabolic band with as many electrons and the same conductivity or Seebeck coefficient.", "The values without an axis are for grains of all orientations side by side.", "While one sign of carrier conducts, the coefficient depends on how the relaxation time changes with energy, and not on its length. The second set of values has scattering in proportion to the density of states, which in doped crystals missed measurements by more, nearly always falling short, and sometimes had the wrong sign.", "The highest power factor is sought among the dopings of 10¹⁷ to 10²¹ per cm³ that give the coefficient the carriers' own sign, and leave the Fermi level within 0.5 eV of the gap.", "Doping only moves the Fermi level in the static crystal's bands, which is crude at 10²¹ per cm³. Phonon drag and polarons are left out, and whether the crystal can be so doped or so heated isn't calculated.", "The remaining notes are on the crystal's structure and ground state.", "The gap in r²SCAN is typically 20 to 30% too narrow, by our tests."], "caution": "Some of these results are doubtful; see the notes after them.", "values": {"net_doping_per_cm3": [1e+18, 1e+19, 1e+20, 1e+21], "seebeck_coefficient_microvolt_per_K": {"300 K": [-380, -192, -58, null], "600 K": [-471, -276, -109, null], "900 K": [-525, -328, -149, null]}, "seebeck_coefficient_with_scattering_by_density_of_states_microvolt_per_K": {"300 K": [-331, -150, -36, null], "600 K": [-422, -229, -73, null], "900 K": [-474, -278, -106, null]}, "seebeck_coefficient_by_axis_microvolt_per_K": {"a": {"300 K": [-380, -192, -58, null], "600 K": [-471, -276, -109, null], "900 K": [-525, -328, -149, null]}, "b": {"300 K": [-380, -192, -58, null], "600 K": [-471, -276, -109, null], "900 K": [-525, -328, -149, null]}, "c": {"300 K": [-381, -192, -58, null], "600 K": [-471, -276, -109, null], "900 K": [-525, -328, -149, null]}}, "conductivity_over_relaxation_time_1e18_per_ohm_m_s": {"300 K": [0.067, 0.66, 6.2, null], "600 K": [0.064, 0.64, 6.1, null], "900 K": [0.062, 0.62, 6.0, null]}, "conductivity_over_relaxation_time_by_axis_1e18_per_ohm_m_s": {"a": {"300 K": [0.068, 0.67, 6.4, null], "600 K": [0.066, 0.65, 6.2, null], "900 K": [0.064, 0.63, 6.1, null]}, "b": {"300 K": [0.063, 0.63, 5.9, null], "600 K": [0.061, 0.61, 5.8, null], "900 K": [0.059, 0.59, 5.7, null]}, "c": {"300 K": [0.069, 0.68, 6.4, null], "600 K": [0.067, 0.66, 6.3, null], "900 K": [0.065, 0.64, 6.2, null]}}, "fermi_level_above_the_conduction_band_bottom_eV": {"300 K": [-0.05, 0.02, 0.18, null], "600 K": [-0.15, -0.03, 0.17, null], "900 K": [-0.28, -0.09, 0.15, null]}, "conductivity_mass_in_electron_masses": {"300 K": [0.42, 0.43, 0.45, null], "600 K": [0.44, 0.44, 0.46, null], "900 K": [0.45, 0.45, 0.47, null]}, "seebeck_mass_in_electron_masses": {"300 K": [0.41, 0.42, 0.42, null], "600 K": [0.42, 0.42, 0.43, null], "900 K": [0.43, 0.43, 0.43, null]}, "highest_power_factor_over_relaxation_time_1e10_W_per_m_K2_s": {"300 K": 2.7, "600 K": 7.4, "900 K": 13}, "doping_at_that_power_factor_per_cm3": {"300 K": 2e+19, "600 K": 7e+19, "900 K": 1e+20}, "seebeck_coefficient_at_that_power_factor_microvolt_per_K": {"300 K": -130, "600 K": -132, "900 K": -134}, "gap_of_these_bands_eV": 3.97}, "structure": {"cell": {"a": 5.395, "b": 6.351, "c": 5.008}, "sites": [["Li", "4a", 0.0821, 0.1244, 0], ["Ga", "4a", 0.0827, 0.6261, -0.0043], ["O", "4a", 0.0699, 0.6133, 0.6259], ["O", "4a", 0.0912, 0.1375, 0.6052]], "relaxed_in": "r²SCAN", "starting_structure": "a measured one from the Crystallography Open Database"}, "ground_state": {"method": "r²SCAN", "program": "our DFT code", "energy_above_hull_meV_per_atom": 0, "magnetic_order": "none"}, "notes_on_the_results": {"notes": ["The bands have a gap of 3.97 eV, against a gap of 3.97 eV without spin–orbit coupling.", "Within 0.3 eV of their bottom, the conduction bands have minima at Γ (one valley).", "A null Seebeck coefficient at one doping is where the Fermi level would lie over 0.5 eV beyond the gap, which wasn't calculated.", "The remaining notes are on the crystal's structure and ground state.", "Only estimates put some other structures of this formula higher, so one may still be lower. They rest partly on a stored DFT result in ABINIT's r²SCAN, shifted by a fit to the scale of our DFT code's r²SCAN, and partly on a structure that a learned potential relaxed, and DFT didn't."]}, "run_times": {"this_property": ["Our DFT code, r²SCAN+SOC single point with band energies, 3 runs (16 atoms, 54 k-points): from 14 s (bands at 29 k-points) to 19 s (bands at 59 k-points) on 16 vCPUs (AMD EPYC), summing to 50 s.", "BoltzTraP2, band interpolation and Boltzmann transport (16 atoms, 24 bands, 118 irreducible k-points): 11 s on 4 vCPUs (AMD EPYC).", "BoltzTraP2, band interpolation and search for valleys (16 atoms, 24 bands, 118 irreducible k-points): 3 s on 4 vCPUs (AMD EPYC).", "Together these used 14 vCPU-minutes."]}}